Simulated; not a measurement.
{"formula": "Ba2ZrTiO6", "space_group": "Fm-3m", "property": "point defect", "of": {"defect": "K on Ba's site"}, "method": {"name": "DD-RSH-CAM supercell at one k-point, with the atoms held where r²SCAN left them after a search in PBEsol, and corrected for its size", "program": "VASP 6.6.1, with our DFT code for the band gap and the permittivities, and pydefect 0.10.1 for the correction", "known_error": "Four deep acceptors' levels were 0.4 to 1.2 eV deeper than measured."}, "notes": ["Charges from +1 to −1 were calculated, in a supercell of 60 atoms whose images lie 10.0 Å apart. There, at one mean-value k-point, away from Γ, VASP relaxed seven defect structures with PBEsol, and then, with r²SCAN, the best at each charge that the defect held. A relaxation stops, often at its first step in the second functional, once it is predicted to gain under 4 meV more in the first or 8 meV in the second, and that gain is counted. One that runs out of steps may have up to 50 meV left. The size correction (after Kumagai and Oba) uses a static permittivity of 130.", "VASP then ran DD-RSH-CAM on three of the defect's structures and on the perfect cell, with the atoms held. Those are the states that were stable in r²SCAN or might become so, and the hybrid hasn't tested any other charge. The valence-band top is the perfect cell's highest level, moved by r²SCAN's step from its k-point to the true top, and the gap of 4.9 eV is DD-RSH-CAM's by our DFT code. DD-RSH-CAM's share of exact exchange falls from 100% at short range to 20% at long range, which is the inverse of the crystal's electronic permittivity, and is half way between at 0.3 Å. Where a band edge is made of d levels whose shell isn't full, DD-RSH-CAM's gap can be far too wide: by 1 to 3 eV in the monoxides from MnO to NiO (Liu et al., 2020, J. Phys.: Condens. Matter 32, 015502). In our tests it is 0.7 eV too wide in TiO₂, whose shell is empty, and in LiCoO₂, whose cobalt has no moment, it is 6.5 eV where HSE06 gives 4.2.", "This K has no valence electron left to give once the defect's charge is −1, so at +1 the further holes are on the host's atoms, some of which may have formed a new bond. Only the nearest neighbours are listed, so longer bonds may be left out.", "The remaining notes are on the crystal's structure and ground state.", "The gap in r²SCAN is typically 20 to 30% too narrow, by our tests."], "caution": "Some of these results are doubtful; see the notes after them.", "structure": {"cell": {"a": 8.191}, "sites": [["Ba", "8c", 0.25, 0.25, 0.25], ["Zr", "4a", 0, 0, 0], ["Ti", "4b", 0.5, 0.5, 0.5], ["O", "24e", 0.2573, 0, 0]], "relaxed_in": "r²SCAN", "starting_structure": "a calculated one from the Open Quantum Materials Database"}, "values": {"host_band_gap_eV": 4.88, "stable_charges": null, "transition_levels": [{"charges": "+1/0", "above_valence_band_eV": null, "below_conduction_band_eV": null}, {"charges": "0/-1", "above_valence_band_eV": null, "below_conduction_band_eV": null}]}, "ground_state": {"method": "r²SCAN", "program": "our DFT code", "energy_above_hull_meV_per_atom": 1, "magnetic_order": "none"}, "notes_on_the_results": {"notes": ["The study in r²SCAN has these doubts. A hole traps itself beside it by 0.34 eV, and in the perfect crystal by 0.27 eV, so the defect hardly binds it, and the energy and levels at a charge of 0 aren't counted. The hybrid ran only on its structures, so a level beside a charge of 0 isn't settled here either.", "As the Fermi level rises through the gap, the defect's charge seems to go from +1 to 0, then −1. (+1/0) isn't settled, and came out 0.95 eV above the valence-band top and 3.94 eV below the conduction-band bottom. (0/−1) isn't settled, and came out 1.02 eV above the valence-band top and 3.86 eV below the conduction-band bottom.", "Counting from the valence-band top, the study from r²SCAN's energies, in HSE06's gap of 3.9 eV, has (+1/0) unsettled at 0.20 eV; (0/−1) at 0.34 eV. That puts (0/−1) 3.53 eV below HSE06's conduction-band bottom. That study's energy at a charge of 0 isn't plain r²SCAN's, whose self-interaction tends to spread a carrier. The trapped hole's energy is taken from its orbital, as calculated in the same structure without that carrier. Not all of that study's levels are settled.", "At a charge of −1, it has 12 O at 2.93 Å, 4 Zr at 3.52 Å and 4 Ti at 3.52 Å, where Ba had 12 O at 2.90 Å, 4 Zr at 3.55 Å and 4 Ti at 3.55 Å. At a charge of 0, with one unpaired electron and 67% of the atoms' spin on one O, it has 12 O at 2.89 to 2.96 Å, 3 Ti at 3.50 Å and 2 Zr at 3.51 Å, where Ba had 12 O at 2.90 Å, 2 Zr at 3.55 Å and 3 Ti at 3.55 Å. At a charge of +1, it has 12 O at 2.60 to 3.13 Å, where Ba had 12 O at 2.90 Å, and one O atom has moved 0.8 Å off its site.", "At a charge of 0, DD-RSH-CAM leaves a force of 1.2 eV/Å, net of any in the perfect cell, on an atom, so that state might gain up to some tenths of an eV by relaxing. With self-interaction taken out, the study in r²SCAN traps a hole 0.34 eV from the valence-band top, at a charge of 0. Methods can differ by half an eV or more on such a carrier, even on one structure."]}, "run_times": {"this_property": ["Our DFT code, r²SCAN DFPT permittivity and Born charges with their ground state (10 atoms, 5×5×5 k-mesh, further k-points of its own for the field's response): 17 s on 4 vCPUs (AMD EPYC).", "Our DFT code, RPA@r²SCAN dielectric matrix at one q-point with its ground state (10 atoms, 4 k-points, 1,233 empty bands, 150 eV screening cutoff): 8 s on 16 vCPUs (AMD EPYC).", "Our DFT code, DD-RSH-CAM single point (10 atoms, 4×4×4 k-mesh): 14 s on 16 vCPUs (AMD EPYC).", "Our DFT code, r²SCAN single point (10 atoms, 4×4×4 k-mesh): 6 s on 4 vCPUs (AMD EPYC).", "Our DFT code, HSE06 single point (10 atoms, 4×4×4 k-mesh): 10 s on 16 vCPUs (AMD EPYC).", "Our DFT code, r²SCAN single point with band energies (10 atoms, 5×5×5 k-mesh, bands at 4 k-points): 5 s on 4 vCPUs (AMD EPYC).", "Our DFT code, r²SCAN DFPT Γ-point phonons, permittivity and Born charges with their ground state (10 atoms, 5×5×5 k-mesh, further k-points of its own for the field's response): 14 s on 16 vCPUs (AMD EPYC).", "pydefect, finite-size charge corrections, 14 runs: 3 to 4 s each on 4 vCPUs, summing to 43 s.", "Its runs, timed or not, include those on the perfect crystal, and the semilocal search for the defect's structures."]}}